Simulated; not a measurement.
{"formula": "SrTaTeO6", "space_group": "P-31c", "property": "Bader charges", "method": {"name": "r²SCAN, with Bader's analysis of the density", "program": "our DFT code", "known_error": "In our tests on over 100 crystals, our DFT code's and VASP's mean charges of an element differed by 0.01 e in the median, and by about 0.3 e at most, in perchlorates, where our DFT code's match a calculation with all the electrons."}, "notes": ["A Bader charge is not an oxidation state: in a salt it's usually smaller, and in an alloy it also counts how the atoms share the space.", "Our own script averages the atoms' charges, and gives any maximum of the density on a bond between two like atoms of a non-metal or metalloid to those atoms.", "Electrons between the atoms, as in an electride, count as an atom's unless the density has a maximum there.", "The values leave out spin–orbit coupling."], "caution": "The crystal's structure or ground state is in some doubt; see the notes after the results.", "values": {"mean_charges_e": {"Sr": 1.72, "Ta": 2.94, "Te": 2.9, "O": -1.26}, "mean_basin_volumes_Å3": {"Sr": 18.2, "Ta": 9.4, "Te": 10.9, "O": 15.9}}, "structure": {"cell": {"a": 5.409, "c": 10.579}, "sites": [["Sr", "2b", 0, 0, 0], ["Ta", "2c", "1/3", "2/3", 0.25], ["Te", "2d", "2/3", "1/3", 0.25], ["O", "12i", 0.0045, 0.3862, 0.1449]], "relaxed_in": "r²SCAN", "starting_structure": "a calculated one from the Alexandria database"}, "ground_state": {"method": "r²SCAN", "program": "our DFT code", "energy_above_hull_meV_per_atom": 145, "magnetic_order": "none"}, "notes_on_the_results": {"notes": ["The remaining notes are on the crystal's structure and ground state.", "By the formula's charges, its Te has a partly filled s shell, so in the real crystal those ions may split into two valences and open a gap. In our tests BaBiO₃, SrBiO₃ and BiO₂ were metals with one Bi site, but had gaps in lower forms with two."]}, "run_times": {"this_property": ["Our DFT code, r²SCAN single point with Bader charges (18 atoms, 405 k-points): 11 s on 16 vCPUs (AMD EPYC)."]}}